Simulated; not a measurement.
{"formula": "Cr2AlSi3", "space_group": "P4mm", "property": "plasma frequency and Fermi velocity", "method": {"name": "r²SCAN", "program": "The DFT code and BoltzTraP2 26.3.1", "known_error": "In our tests on 28 metals, its plasma frequencies missed the measured ones by 13% in the median and were mostly too high, most of all in the magnets Fe and FeSn, at 1.7 and 2.6 times the measured."}, "notes": ["BoltzTraP2 interpolated the bands from 252 irreducible k-points. The sums over the Fermi surface are at 300 K, without spin–orbit coupling. The plasma frequency is Drude's, unscreened. All electrons are taken to have one mean free path λ, which isn't calculated. Correlations that make electrons heavier are left out.", "These are the figures of the magnetic order that is given, and can change much with that order.", "The remaining notes are on the crystal's structure and ground state.", "r²SCAN puts the magnetic metals Cr, Fe and Co too low in energy beside many of their compounds, so one that has been made can seem unstable, most of all where that element is among its competing phases.", "r²SCAN can give a metal moments that are too large, or that the real one lacks, and can choose the wrong order."], "caution": "The crystal's structure or ground state is in some doubt; see the notes after the results.", "structure": {"cell": {"a": 3.059, "c": 7.769}, "sites": [["Cr", "1a", 0, 0, 0], ["Cr", "1b", 0.5, 0.5, 0.4775], ["Al", "1a", 0, 0, 0.6554], ["Si", "1a", 0, 0, 0.3295], ["Si", "1b", 0.5, 0.5, 0.1573], ["Si", "1b", 0.5, 0.5, 0.8388]], "relaxed_in": "r²SCAN", "starting_structure": "a guess, made by putting other elements into another crystal's structure, and relaxing or resizing it with learned potentials"}, "values": {"plasma_frequency_eV": 2.71, "rms_fermi_velocity_1e5_m_per_s": 3.5, "resistivity_times_mean_free_path_1e-16_ohm_m2": 24.4, "lowest_plasma_frequency_eV": 2.11, "highest_plasma_frequency_eV": 2.97, "resistivity_times_mean_free_path_along_best_axis_1e-16_ohm_m2": 20.2, "resistivity_times_mean_free_path_along_worst_axis_1e-16_ohm_m2": 41.7, "spin_polarisation_of_current_percent": -98}, "ground_state": {"method": "r²SCAN", "program": "dft", "energy_above_hull_meV_per_atom": 43, "magnetic_order": "ferromagnetic", "kind_of_order_is_decided_in_this_method": false}, "notes_on_the_results": {"notes": ["The plasma frequency is 2.97 eV in the ab plane and 2.11 along c, with a root mean square of 2.71.", "The resistivity times λ is 20.2 × 10⁻¹⁶ Ω m² in the ab plane and 41.7 along c, with a harmonic mean of 24.4.", "The mean plasma frequency is 0.29 eV for the majority spin and 2.69 eV for the minority spin, which add in squares. In these sums the two spins have 0.01 and 0.26 states per eV and atom, with root-mean-square velocities of 1.72 and 3.57 × 10⁵ m/s. With one relaxation time, the current's spin polarisation is 98%, in favour of the minority spin.", "The remaining notes are on the crystal's structure and ground state.", "The magnetic order is undecided, since the lowest states are too close to rank with confidence."]}, "run_times": {"this_property": ["r²SCAN single point with band energies (6 atoms, 1,152 k-points, bands at 105 k-points, spin-polarised): 27 s on 4 vCPUs (AMD EPYC).", "r²SCAN single point with band energies, 2 runs (6 atoms, 1,152 k-points, spin-polarised): 10 s (bands at 252 k-points) and 14 s (bands at 320 k-points) on 16 vCPUs (AMD EPYC).", "BoltzTraP2, band interpolation and Boltzmann transport, 2 runs (6 atoms, 6 bands): 4 s (105 irreducible k-points) and 5 s (252 irreducible k-points) on 4 vCPUs (AMD EPYC).", "Together these used 8.8 vCPU-minutes."]}}